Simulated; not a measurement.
{"material": "amorphous Ni₅₅Zr₂₆N₁₀W₉", "family": "amorphous metals", "design": {"base": "Ni", "second": "N", "second_percent": 10, "third": "W", "third_percent": 9, "fourth": "Zr", "fourth_percent": 26}, "nominal_atomic_percent": {"N": 10.0, "Ni": 55.0, "W": 9.0, "Zr": 26.0}, "method": "One cell of this glass, which learned potentials quenched from the melt and DFT then relaxed. One cell's values scatter about the glass's. Where there is nitrogen, springs keep its atoms from pairing while a cell is hot, so a real melt might lose that nitrogen as gas. So fast a quench leaves more disorder than a real glass has, and the composition may really crystallise or unmix. VASP then calculated the cells in r²SCAN at one k-point, without spin. A cell counts as relaxed if no force is over 0.15 eV/Å. For the moduli, our DFT code relaxed the atoms of this cell further, to a tolerance of 0.01 eV/Å, in r²SCAN at one k-point, at VASP's volume and with spin treated as in VASP. No atom moved by more than 0.02 Å. Our DFT code then relaxed the atoms again under each of six strains, at ±1%. A cell gives no moduli if an atom then moves by over 0.15 Å. One k-point is coarse for a metal, so a finer mesh could move the moduli either way. The moduli are Voigt's averages, an upper bound. Neighbours are counted within the mean of their solid-angle shells (but within 0.4 Å of the sum of their covalent radii for a pair with N), and their means are over the atoms. The mean bond length is over all those pairs. The check against measurements used each kind of bond's median instead, and not this mean. The formation energy is from the elements' crystals and molecules, whose runs had their own cutoff and k-meshes, with no correction.", "check_against_measurements": {"summary": "Against measurements on amorphous metals, this method's mean error, and its root-mean-square error in a change, were: density 3% high and 9% (31 cases); Young's modulus 9% low and 17% (58 cases, and 2 with no value). Over amorphous materials of all sorts, they were 1% high and 2% for 50 bond lengths, and 1% high and 13% for 53 coordination numbers. No formation energy or thermal conductivity was compared. Magnetisations were compared almost only for alloys rich in Fe, Co and Ni. The spins start parallel, so a dilute alloy can keep a moment here and really be no ferromagnet, as Co₄₅Y₅₅ did, with 0.12 T. Moduli for which DFT relaxed the atoms under strain, as here, weren't compared with measurements. In those that were, a learned potential proposed how the atoms shift, which relaxes them less fully, and so gives stiffer values. So this record's method is probably further below measured moduli, on average, than that comparison shows.", "properties": {"density": {"bar": "missed, with an error in a change of 9%, against a bar of 5.5% and 80% for predicting no change", "least_change_taken_as_resolved": "10%"}, "Young's modulus": {"bar": "unchecked", "least_change_taken_as_resolved": "22%"}}}, "atoms_in_the_cell": {"N": 10, "Ni": 55, "W": 9, "Zr": 26}, "density_g_per_cm3": 8.963, "youngs_modulus_gpa": 102.306, "mean_coordination": 10.98, "mean_bond_length_angstrom": 2.689, "formation_energy_ev_per_atom": -0.376, "bulk_modulus_gpa": 174.738, "shear_modulus_gpa": 36.475, "failures": [], "structure_from_the_learned_potential": {"cubic_cell_side_angstrom": 11.146, "positions_angstrom": {"N": [[1.919, 4.991, 8.833], [1.439, 7.763, 7.398], [10.385, 4.496, 10.227], [0.98, 2.958, 6.978], [10.709, 7.894, 1.323], [6.741, 3.775, 7.823], [0.817, 3.304, 4.064], [10.684, 5.221, 6.119], [9.431, 3.178, 7.686], [0.376, 5.051, 1.685]], "Ni": [[8.735, 0.124, 6.784], [11.109, 8.963, 4.498], [5.57, 7.821, 9.424], [6.512, 0.201, 8.344], [2.08, 11.106, 8.698], [7.222, 8.619, 3.45], [9.315, 8.184, 2.57], [4.052, 8.354, 5.541], [3.744, 3.131, 10.845], [1.705, 1.822, 10.297], [7.48, 2.449, 5.033], [3.074, 10.543, 2.395], [10.907, 11.142, 5.86], [7.778, 10.172, 1.791], [0.863, 7.636, 11.101], [1.543, 10.841, 4.284], [8.286, 1.508, 3.003], [5.809, 5.33, 8.136], [5.087, 1.767, 4.061], [3.681, 5.162, 1.493], [0.068, 10.967, 10.297], [2.205, 10.238, 11.111], [0.772, 1.11, 1.216], [8.292, 3.087, 1.006], [6.247, 9.402, 5.462], [1.935, 1.37, 6.319], [10.482, 9.999, 8.058], [6.254, 0.603, 6.005], [5.558, 6.429, 2.244], [5.806, 7.125, 4.5], [8.122, 6.541, 7.897], [10.661, 2.721, 10.746], [1.988, 7.192, 5.579], [10.689, 0.666, 3.394], [5.409, 2.977, 8.999], [6.342, 4.951, 4.782], [3.569, 9.171, 9.456], [4.211, 5.75, 5.954], [4.131, 0.908, 7.22], [10.052, 7.352, 9.126], [8.017, 7.586, 5.514], [7.169, 1.54, 10.238], [2.35, 8.671, 3.668], [6.424, 11.025, 3.736], [8.785, 0.067, 9.306], [8.634, 4.013, 3.576], [6.032, 3.224, 0.2], [3.986, 4.126, 4.055], [1.873, 4.479, 2.843], [3.985, 2.894, 2.022], [7.788, 6.999, 10.173], [7.401, 5.379, 0.969], [4.055, 10.766, 4.877], [3.157, 1.104, 0.898], [4.643, 9.823, 0.616]], "W": [[6.678, 10.01, 10.406], [7.917, 6.303, 3.265], [4.919, 9.704, 7.539], [7.748, 2.119, 7.57], [5.927, 7.336, 6.926], [3.504, 6.503, 3.668], [1.084, 8.763, 9.088], [6.789, 8.047, 0.98], [4.849, 9.072, 3.151]], "Zr": [[10.599, 7.323, 6.46], [8.839, 10.344, 4.414], [10.692, 3.171, 2.306], [9.875, 5.921, 0.573], [9.483, 8.99, 10.898], [9.22, 0.764, 0.717], [0.493, 6.767, 3.031], [11.044, 4.585, 8.207], [1.993, 9.768, 6.482], [3.084, 6.64, 8.24], [2.742, 3.09, 8.341], [5.278, 5.501, 10.676], [10.446, 2.573, 5.446], [6.267, 3.711, 2.688], [10.917, 1.435, 8.247], [8.478, 4.805, 6.239], [5.812, 0.825, 1.539], [1.574, 4.743, 10.981], [1.642, 4.595, 5.547], [0.567, 9.781, 1.966], [4.314, 0.684, 9.832], [3.265, 7.747, 0.805], [5.188, 3.173, 6.239], [2.398, 1.85, 3.666], [8.234, 4.162, 9.623], [7.99, 9.08, 7.917]]}}, "structure_relaxed_by_dft": {"cubic_cell_side_angstrom": 11.107, "positions_angstrom": {"N": [[1.919, 5.026, 8.83], [1.428, 7.762, 7.414], [10.372, 4.474, 10.264], [0.836, 2.891, 6.861], [10.523, 7.863, 1.258], [6.593, 3.46, 8.123], [0.938, 3.074, 3.93], [0.167, 5.821, 5.62], [9.45, 3.683, 7.742], [0.412, 5.018, 1.732]], "Ni": [[8.776, 0.294, 6.814], [11.016, 8.996, 4.387], [5.485, 7.817, 9.266], [6.432, 0.587, 8.233], [1.885, 11.088, 8.6], [7.047, 8.403, 3.203], [9.366, 8.074, 2.75], [4.012, 8.067, 5.533], [3.571, 3.161, 10.959], [1.665, 1.786, 10.279], [7.594, 2.538, 5.015], [2.988, 10.458, 2.459], [10.93, 10.702, 6.158], [7.92, 10.109, 1.81], [0.796, 7.568, 11.033], [1.332, 10.864, 4.247], [8.105, 1.427, 3.055], [5.857, 5.185, 8.036], [5.34, 1.718, 4.043], [3.827, 5.094, 1.523], [11.071, 11.016, 10.31], [2.117, 10.245, 11.008], [0.769, 0.955, 1.247], [8.089, 3.152, 1.176], [6.166, 9.14, 5.32], [1.838, 1.232, 6.381], [10.304, 10.011, 8.279], [6.371, 0.428, 5.882], [5.507, 6.596, 2.134], [5.787, 6.775, 4.437], [8.219, 6.46, 7.605], [10.629, 2.713, 10.745], [1.835, 6.974, 5.617], [10.26, 0.249, 3.021], [5.196, 3.124, 9.229], [6.851, 5.028, 5.584], [3.591, 9.267, 9.334], [4.211, 5.576, 5.989], [4.045, 0.834, 7.092], [9.923, 7.495, 9.031], [8.039, 7.474, 5.346], [6.947, 1.677, 10.346], [2.271, 8.505, 3.7], [6.292, 10.772, 3.595], [8.602, 0.346, 9.27], [8.764, 3.942, 3.498], [5.845, 3.401, 0.447], [3.963, 4.001, 4.166], [1.945, 4.374, 2.798], [4.099, 2.845, 2.095], [7.711, 6.951, 9.98], [7.319, 5.472, 0.921], [4.111, 10.622, 4.856], [3.16, 1.065, 0.954], [4.526, 9.977, 0.606]], "W": [[6.51, 10.115, 10.191], [7.935, 6.186, 3.204], [5.016, 9.738, 7.404], [8.008, 2.445, 7.285], [5.958, 7.219, 6.861], [3.467, 6.384, 3.638], [1.09, 8.796, 9.081], [6.56, 8.199, 0.734], [4.704, 8.904, 3.133]], "Zr": [[10.497, 7.808, 6.496], [8.604, 10.153, 4.575], [10.732, 3.093, 2.257], [9.828, 5.908, 0.647], [9.33, 9.016, 10.911], [9.079, 0.88, 0.638], [0.268, 6.472, 3.404], [10.952, 5.109, 8.417], [2.174, 9.633, 6.381], [3.101, 6.646, 8.17], [2.601, 3.096, 8.321], [5.253, 5.577, 10.543], [10.653, 1.836, 5.056], [6.185, 3.975, 3.025], [10.796, 1.661, 8.261], [9.342, 4.896, 5.784], [5.893, 0.922, 1.489], [1.639, 4.835, 11.031], [1.69, 4.288, 5.503], [0.642, 9.518, 1.905], [4.156, 0.733, 9.737], [3.32, 7.802, 0.544], [5.203, 3.022, 6.332], [2.638, 1.709, 3.723], [8.163, 4.184, 9.635], [7.871, 9.17, 7.856]]}}, "run_times": ["melt and quench on the learned potential PET-MAD-S 1.6, 6 runs (100 atoms): 5,855 to 8,616 s each on 4 vCPUs (AMD EPYC, Intel Xeon).", "tight r²SCAN relaxation in our DFT code, 6 runs (100 atoms): 32 to 130 s each on 16 vCPUs (AMD EPYC, Intel Xeon).", "r²SCAN relaxations in our DFT code at a strain of each sign, 16 runs (100 atoms): 63 to 238 s each on 16 vCPUs (AMD EPYC, Intel Xeon)."]}